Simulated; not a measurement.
{"formula": "PbInNpBr6", "space_group": "P-31c", "property": "magnetic ordering temperature, exchange couplings and magnons", "method": {"name": "r²SCAN+U (U = 1 eV on Np) fit to collinear orders' energies, with a classical Monte Carlo", "program": "The DFT code and UppASD 6.0.2", "known_error": "Our tests had too few crystals with such spins to give its error."}, "notes": ["These values belong to the calculated collinear order, which may well not be the real one, and another order would have others.", "The couplings are from the energies of collinear orders, with the relaxed crystal held. 9 runs were made, in cells of up to 36 atoms. The k-meshes have 9 to 18 points.", "The Curie–Weiss temperature is much rougher than an ordering temperature, and can have the wrong sign where couplings compete.", "With the same couplings, quantum spins S would have mean-field and Curie–Weiss temperatures (S + 1)/S times as large as these classical ones.", "With a U the couplings and magnons may still be too strong. Classical spins order too low, which can hide that in the temperature.", "The remaining notes are on the crystal's structure and ground state.", "The ground state's moments on neptunium are the spins alone, without the orbital moments that spin–orbit coupling brings. The real moments on neptunium, and their order, may be quite different, or they may vanish.", "With spin–orbit coupling a gap in r²SCAN+U is usually too narrow, so it needn't be nearer the real one than the gap without.", "r²SCAN+U can choose the wrong magnetic order, or give one to a crystal that really has none."], "caution": "Some of these results are doubtful; see the notes after them.", "structure": {"cell": {"a": 7.745, "c": 13.684}, "sites": [["Pb", "2c", "1/3", "2/3", 0.25], ["In", "2b", 0, 0, 0], ["Np", "2d", "2/3", "1/3", 0.25], ["Br", "12i", 0.0111, 0.3653, 0.6303]], "relaxed_in": "r²SCAN+U (U = 1 eV on Np)", "starting_structure": "a calculated one from the Alexandria database"}, "values": {"curie_temperature_K": null}, "ground_state": {"method": "r²SCAN+U", "program": "dft", "energy_above_hull_meV_per_atom": 38, "magnetic_order": "ferromagnetic", "kind_of_order_is_decided_in_this_method": false}, "notes_on_the_results": {"notes": ["The fit is too poor for any of the figures below to be given as a value. Such a misfit comes from couplings of more than two spins, from orbitals that are filled differently in different orders, or from longer couplings than could be fitted.", "They are fitted to E = −Σ J e·e over pairs of unit vectors, so a positive J favours parallel spins. There are 2 couplings, out to 8.2 Å, which take in those of longer bonds. Of the couplings, 1 is too small to tell from none, and taken as none. The fit misses the energies by 17 meV per spin, where those energies span 63 meV per spin. The spins are Np 4.0 μB, by the orders' net moments. Spin–orbit coupling is left out, and the functional describes the f moments of Np badly, so what follows may be far from the truth.", "The chief couplings in meV, each with the first atom's number of such neighbours: Np–Np −6.73 (6 at 7.75 Å).", "All of one atom's couplings add up to: Np −40.4 meV.", "Cooled in UppASD, the model ends in a spiral or canted state, 30 meV per spin below this order. In that state the Np–Np pairs at 7.75 Å that are parallel in this order have a mean cosine of −0.50. The gain is under twice what the fit misses its own energies by, so it doesn't show which state is really lower.", "In a classical Monte Carlo (UppASD) the cooled state orders at 25 K, against 78 K in mean field. That state isn't the collinear order that was calculated. In one direction its order has next to no stiffness, since its layers or chains are hardly coupled or since couplings cancel, and a lone layer or chain of such spins never quite orders. So the Monte Carlo's figure is only an estimate: the temperature at which the order spreads across the finite sample that was simulated, or across one of its layers. Whether and where the real crystal orders would depend on its anisotropy and on quantum fluctuations, which are left out. The Curie–Weiss temperature is −156 K for these classical spins.", "The remaining notes are on the crystal's structure and ground state.", "The magnetic order is undecided, since the lowest states are too close to rank with confidence. The spins lie 7.7 Å or more apart and hardly couple, so they would be paramagnetic at all but the lowest temperatures.", "The gap depends on the order: in r²SCAN+U and on the same k-points, another state, with opposed spins and no net moment, has a gap that is 0.12 eV wider."]}, "run_times": {"this_property": ["r²SCAN+U single point, 2 runs (18 atoms, 18 k-points, spin-polarised): 1.9 to 2.8 min each on 4 vCPUs (Intel Xeon).", "r²SCAN+U single point, 7 runs (36 atoms, spin-polarised): from 49 s to 21 min (both of those: 9 k-points) on 16 vCPUs (Intel Xeon), summing to 27 min.", "UppASD, classical Heisenberg Monte Carlo temperature scan with the model's ground state (2 spins and 6 couplings per cell, supercells of some thousands of spins): 70 s on 16 vCPUs (AMD EPYC).", "Together these used 7.9 vCPU-hours."]}}